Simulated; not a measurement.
{"formula": "LaRhAg", "space_group": "Pmma", "property": "orbital make-up of the electronic states", "method": {"name": "r²SCAN, with Löwdin's projections of the states", "program": "our DFT code", "known_error": "In our tests on 61 crystals, our DFT code and VASP agreed within 0.05 eV on a centre and 1 point on a share nine times in ten, but another choice of orbitals often changes a share by 10 to 60% of itself, and typically moves a centre by 0.1 eV, or by 0.3 for an early metal's d and 0.7 for a metal's p."}, "notes": ["Our DFT code projects the states on free atoms' orbitals, made orthogonal by Löwdin's method, and our own script averages over energy, so counts and shares are approximate.", "A shell's centre is the mean energy of the middle 80% of its filled states, over all its element's atoms, and its marks are the means around their 10% and 90% points. Its count includes its share of the bonds, so a formally empty shell has one too.", "Energies are from the Fermi level, and states are counted down to −12 eV, or −17 for La 5d. A shell may have gaps between its marks, so its centre is a mean and needn't be a level. Weight in a distant band can pull a mark far out, and the centre too.", "Densities of states are of both spins, and are converged to about 5%, except beside narrow peaks and in dips. Those at the Fermi level are averaged over about 0.1 eV, so beside a steep edge they take in its tail.", "The rest of the states lies in shells that aren't named, such as most elements' outer s, or in no orbital, as between the atoms. Most metals' empty p shells aren't projected on, so their neighbours' counts and shares take in part of that weight.", "The d shell of La is wide enough to take in part of the neighbours' states, so its weight in the filled states and at the Fermi level can be too high.", "The f shell of La is empty in the free atom, so its count is mixed in from other states, and its weight in the filled states and at the Fermi level depends much on the projection."], "values": {"filled_shells": {"La 5d": {"electrons_per_atom": 2.1, "centre_eV": -2.25, "lower_mark_eV": -4.4, "upper_mark_eV": -0.5}, "La 4f": {"electrons_per_atom": 0.2, "centre_eV": -1.76, "lower_mark_eV": -3.7, "upper_mark_eV": -0.4}, "Rh 4d": {"electrons_per_atom": 8.4, "centre_eV": -2.11, "lower_mark_eV": -3.5, "upper_mark_eV": -0.8}, "Ag 4d": {"electrons_per_atom": 9.8, "centre_eV": -4.7, "lower_mark_eV": -5.5, "upper_mark_eV": -3.7}}, "states_at_the_fermi_level_per_eV_per_atom": 0.56, "mean_states_per_eV_per_atom_in_ranges_from_the_fermi_level": {"−1.5 to 0 eV": 1.01, "−0.3 to 0 eV": 0.72, "0 to 0.3 eV": 0.44, "0 to 1.5 eV": 0.62}, "shares_at_the_fermi_level_percent": {"Rh 4d": 40, "La 5d": 28, "La 4f": 3, "Ag 4d": 3, "the rest": 25}, "states_at_the_fermi_level_per_eV_per_atom_of_its_element": {"La 5d": 0.47, "La 4f": 0.057, "Rh 4d": 0.67, "Ag 4d": 0.052}}, "structure": {"cell": {"a": 4.201, "b": 3.86, "c": 8.73}, "sites": [["La", "2e", 0.25, 0, 0.1986], ["Rh", "2f", 0.25, 0.5, 0.9074], ["Ag", "2f", 0.25, 0.5, 0.5968]], "relaxed_in": "r²SCAN", "starting_structure": "a calculated one from the Alexandria database"}, "ground_state": {"method": "r²SCAN", "program": "our DFT code", "energy_above_hull_meV_per_atom": 93, "magnetic_order": "none"}, "notes_on_the_results": {"notes": ["Within 1.5 eV of the Fermi level the density of states, per eV and atom and averaged over about 0.1 eV, is highest (1.70) at −1.20 eV. It stays above half of that from −1.78 to −0.73 eV, which reaches beyond those 1.5 eV. Within 1.5 eV of the Fermi level it is lowest (0.32) at −0.50 eV."]}, "run_times": {"this_property": ["Our DFT code, r²SCAN single point with density of states (6 atoms, 324 k-points, 2,176-point k-mesh for the density of states): 40 s on 16 vCPUs (Intel Xeon)."]}}